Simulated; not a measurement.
{"series": "A radical breaks one of a surface atom's bonds (the etchant: F; the surface: diamond(100)-(2×1), with one F on each dimer atom; the site: 1; the atom's end groups: F; the atom's bonds to the solid: 3; the atom that the radical attacks: the reacting one; the kind of bond: one to the solid)", "what_changes": "the bond", "about": "These values are gathered from the members' own records, and the series may have further members that aren't given here. A pair of members is compared in the methods that have both. The methods disagree on it if two put it in opposite orders, each by more than any stated margin, and it's otherwise too close to tell if one is within that margin. Signs are counted likewise. A percentage is null where the mean size is within the margin. Agreement between methods doesn't show that they're right.", "quantities": [{"quantity": "the barrier from the lowest earlier minimum on the surface to the saddle, in eV", "methods_and_checks": ["Plane-wave PAW DFT on slabs in the DFT code, with no zero-point terms. A learned potential proposed the structures, r²SCAN+rVV10 converged them, and any other method is a single point on those. For five abstractions of H from silanes and germane by H or Br atoms in the gas, whose measured activation energies are 0.03 to 0.22 eV, r²SCAN+rVV10 and HSE06-D3(BJ) gave no barrier, and CCSD(T) on r²SCAN+rVV10's paths was 67% too low, so all missed our mark. The highest step of one atom's removal didn't predict the measured activation energies of eight whole etches of Si and SiO₂, and missed our mark. Three of those, all by halogens or their atoms, had a stage for which no path to a stable product was found, and the other five were off by 0.8 eV on average (about 80%). RPBE has no dispersion term, so can put a state that dispersion binds, as it does a large adsorbed molecule, far too high. The methods' agreement is therefore also counted without it. A value “on a cluster” is a hybrid's on the slab, corrected to the named method on a cluster that is cut from it, and so isn't independent of that hybrid's."], "members": [{"member": "to *C (a back bond)", "note": "Its own record lists a doubt. A search for the etchant's first reaction there has a record of its own. The radical first breaks another of the atom's C–C bonds, which closes again as the named one opens. A free etchant may well be drawn to another atom first. ", "r²SCAN+rVV10": 2.38, "HSE06-D3(BJ)": 2.93, "rev-vdW-DF2": 2.31, "RPBE": 3.12, "ωB97M-V on a cluster": 3.01}, {"member": "to *CF (a dimer bond)", "note": "Its own record lists a doubt.", "r²SCAN+rVV10": 2.26, "CCSD(T) on a cluster": 3.06, "HSE06-D3(BJ)": 2.82, "rev-vdW-DF2": 2.16, "RPBE": 2.94, "ωB97M-V on a cluster": 2.87}], "agreement": {"margin": 0.03, "all methods but RPBE and ωB97M-V on a cluster and CCSD(T) on a cluster": {"on_each_member's_sign": {"agree": 2, "disagree": 0}, "on_each_pair's_order": {"agree": 1, "disagree": 0}}, "all methods": {"on_each_member's_sign": {"agree": 2, "disagree": 0}, "on_each_pair's_order": {"agree": 1, "disagree": 0}}, "HSE06-D3(BJ) against r²SCAN+rVV10": {"on_each_member's_sign": {"agree": 2, "disagree": 0}, "on_each_pair's_order": {"agree": 1, "disagree": 0}, "mean_difference": 0.555, "mean_absolute_difference_as_percent_of_the_mean_size": 23.9, "mean_absolute_difference_in_changes_between_members_as_percent_of_their_mean_size": 8.3}, "rev-vdW-DF2 against r²SCAN+rVV10": {"on_each_member's_sign": {"agree": 2, "disagree": 0}, "on_each_pair's_order": {"agree": 1, "disagree": 0}, "mean_difference": -0.085, "mean_absolute_difference_as_percent_of_the_mean_size": 3.7, "mean_absolute_difference_in_changes_between_members_as_percent_of_their_mean_size": 25.0}, "RPBE against r²SCAN+rVV10": {"on_each_member's_sign": {"agree": 2, "disagree": 0}, "on_each_pair's_order": {"agree": 1, "disagree": 0}, "mean_difference": 0.71, "mean_absolute_difference_as_percent_of_the_mean_size": 30.6, "mean_absolute_difference_in_changes_between_members_as_percent_of_their_mean_size": 50.0}, "ωB97M-V on a cluster against r²SCAN+rVV10": {"on_each_member's_sign": {"agree": 2, "disagree": 0}, "on_each_pair's_order": {"agree": 1, "disagree": 0}, "mean_difference": 0.62, "mean_absolute_difference_as_percent_of_the_mean_size": 26.7, "mean_absolute_difference_in_changes_between_members_as_percent_of_their_mean_size": 16.7}}}, {"quantity": "the largest rise on the whole way from the reactants to the products, any desorption included, in eV", "methods_and_checks": ["Plane-wave PAW DFT on slabs in the DFT code, with no zero-point terms. A learned potential proposed the structures, r²SCAN+rVV10 converged them, and any other method is a single point on those. For five abstractions of H from silanes and germane by H or Br atoms in the gas, whose measured activation energies are 0.03 to 0.22 eV, r²SCAN+rVV10 and HSE06-D3(BJ) gave no barrier, and CCSD(T) on r²SCAN+rVV10's paths was 67% too low, so all missed our mark. The highest step of one atom's removal didn't predict the measured activation energies of eight whole etches of Si and SiO₂, and missed our mark. Three of those, all by halogens or their atoms, had a stage for which no path to a stable product was found, and the other five were off by 0.8 eV on average (about 80%). RPBE has no dispersion term, so can put a state that dispersion binds, as it does a large adsorbed molecule, far too high. The methods' agreement is therefore also counted without it. A value “on a cluster” is a hybrid's on the slab, corrected to the named method on a cluster that is cut from it, and so isn't independent of that hybrid's."], "members": [{"member": "to *C (a back bond)", "note": "Its own record lists a doubt. A search for the etchant's first reaction there has a record of its own. The radical first breaks another of the atom's C–C bonds, which closes again as the named one opens. A free etchant may well be drawn to another atom first. ", "r²SCAN+rVV10": 2.38, "HSE06-D3(BJ)": 2.93, "rev-vdW-DF2": 2.31, "RPBE": 3.12, "ωB97M-V on a cluster": 3.01}, {"member": "to *CF (a dimer bond)", "note": "Its own record lists a doubt.", "r²SCAN+rVV10": 2.26, "CCSD(T) on a cluster": 3.06, "HSE06-D3(BJ)": 2.82, "rev-vdW-DF2": 2.16, "RPBE": 2.94, "ωB97M-V on a cluster": 2.87}], "agreement": {"margin": 0.03, "all methods but RPBE and ωB97M-V on a cluster and CCSD(T) on a cluster": {"on_each_member's_sign": {"agree": 2, "disagree": 0}, "on_each_pair's_order": {"agree": 1, "disagree": 0}}, "all methods": {"on_each_member's_sign": {"agree": 2, "disagree": 0}, "on_each_pair's_order": {"agree": 1, "disagree": 0}}, "HSE06-D3(BJ) against r²SCAN+rVV10": {"on_each_member's_sign": {"agree": 2, "disagree": 0}, "on_each_pair's_order": {"agree": 1, "disagree": 0}, "mean_difference": 0.555, "mean_absolute_difference_as_percent_of_the_mean_size": 23.9, "mean_absolute_difference_in_changes_between_members_as_percent_of_their_mean_size": 8.3}, "rev-vdW-DF2 against r²SCAN+rVV10": {"on_each_member's_sign": {"agree": 2, "disagree": 0}, "on_each_pair's_order": {"agree": 1, "disagree": 0}, "mean_difference": -0.085, "mean_absolute_difference_as_percent_of_the_mean_size": 3.7, "mean_absolute_difference_in_changes_between_members_as_percent_of_their_mean_size": 25.0}, "RPBE against r²SCAN+rVV10": {"on_each_member's_sign": {"agree": 2, "disagree": 0}, "on_each_pair's_order": {"agree": 1, "disagree": 0}, "mean_difference": 0.71, "mean_absolute_difference_as_percent_of_the_mean_size": 30.6, "mean_absolute_difference_in_changes_between_members_as_percent_of_their_mean_size": 50.0}, "ωB97M-V on a cluster against r²SCAN+rVV10": {"on_each_member's_sign": {"agree": 2, "disagree": 0}, "on_each_pair's_order": {"agree": 1, "disagree": 0}, "mean_difference": 0.62, "mean_absolute_difference_as_percent_of_the_mean_size": 26.7, "mean_absolute_difference_in_changes_between_members_as_percent_of_their_mean_size": 16.7}}}, {"quantity": "the saddle's energy from the gas, in eV", "methods_and_checks": ["Plane-wave PAW DFT on slabs in the DFT code, with no zero-point terms. A learned potential proposed the structures, r²SCAN+rVV10 converged them, and any other method is a single point on those. For five abstractions of H from silanes and germane by H or Br atoms in the gas, whose measured activation energies are 0.03 to 0.22 eV, r²SCAN+rVV10 and HSE06-D3(BJ) gave no barrier, and CCSD(T) on r²SCAN+rVV10's paths was 67% too low, so all missed our mark. The highest step of one atom's removal didn't predict the measured activation energies of eight whole etches of Si and SiO₂, and missed our mark. Three of those, all by halogens or their atoms, had a stage for which no path to a stable product was found, and the other five were off by 0.8 eV on average (about 80%). RPBE has no dispersion term, so can put a state that dispersion binds, as it does a large adsorbed molecule, far too high. The methods' agreement is therefore also counted without it. A value “on a cluster” is a hybrid's on the slab, corrected to the named method on a cluster that is cut from it, and so isn't independent of that hybrid's."], "members": [{"member": "to *C (a back bond)", "note": "Its own record lists a doubt. A search for the etchant's first reaction there has a record of its own. The radical first breaks another of the atom's C–C bonds, which closes again as the named one opens. A free etchant may well be drawn to another atom first. ", "r²SCAN+rVV10": 2.27, "HSE06-D3(BJ)": 2.91, "rev-vdW-DF2": 2.15, "RPBE": 3.1, "ωB97M-V on a cluster": 2.99}, {"member": "to *CF (a dimer bond)", "note": "Its own record lists a doubt.", "r²SCAN+rVV10": 2.15, "CCSD(T) on a cluster": 3.08, "HSE06-D3(BJ)": 2.8, "rev-vdW-DF2": 2.0, "RPBE": 2.92, "ωB97M-V on a cluster": 2.86}], "agreement": {"margin": 0.03, "all methods but RPBE and ωB97M-V on a cluster and CCSD(T) on a cluster": {"on_each_member's_sign": {"agree": 2, "disagree": 0}, "on_each_pair's_order": {"agree": 1, "disagree": 0}}, "all methods": {"on_each_member's_sign": {"agree": 2, "disagree": 0}, "on_each_pair's_order": {"agree": 1, "disagree": 0}}, "HSE06-D3(BJ) against r²SCAN+rVV10": {"on_each_member's_sign": {"agree": 2, "disagree": 0}, "on_each_pair's_order": {"agree": 1, "disagree": 0}, "mean_difference": 0.645, "mean_absolute_difference_as_percent_of_the_mean_size": 29.2, "mean_absolute_difference_in_changes_between_members_as_percent_of_their_mean_size": 8.3}, "rev-vdW-DF2 against r²SCAN+rVV10": {"on_each_member's_sign": {"agree": 2, "disagree": 0}, "on_each_pair's_order": {"agree": 1, "disagree": 0}, "mean_difference": -0.135, "mean_absolute_difference_as_percent_of_the_mean_size": 6.1, "mean_absolute_difference_in_changes_between_members_as_percent_of_their_mean_size": 25.0}, "RPBE against r²SCAN+rVV10": {"on_each_member's_sign": {"agree": 2, "disagree": 0}, "on_each_pair's_order": {"agree": 1, "disagree": 0}, "mean_difference": 0.8, "mean_absolute_difference_as_percent_of_the_mean_size": 36.2, "mean_absolute_difference_in_changes_between_members_as_percent_of_their_mean_size": 50.0}, "ωB97M-V on a cluster against r²SCAN+rVV10": {"on_each_member's_sign": {"agree": 2, "disagree": 0}, "on_each_pair's_order": {"agree": 1, "disagree": 0}, "mean_difference": 0.715, "mean_absolute_difference_as_percent_of_the_mean_size": 32.4, "mean_absolute_difference_in_changes_between_members_as_percent_of_their_mean_size": 8.3}}}, {"quantity": "the adsorption energy, in eV", "methods_and_checks": ["Plane-wave PAW DFT on slabs in the DFT code, with no zero-point terms. A learned potential proposed the structures, r²SCAN+rVV10 converged them, and any other method is a single point on those. For five abstractions of H from silanes and germane by H or Br atoms in the gas, whose measured activation energies are 0.03 to 0.22 eV, r²SCAN+rVV10 and HSE06-D3(BJ) gave no barrier, and CCSD(T) on r²SCAN+rVV10's paths was 67% too low, so all missed our mark. The highest step of one atom's removal didn't predict the measured activation energies of eight whole etches of Si and SiO₂, and missed our mark. Three of those, all by halogens or their atoms, had a stage for which no path to a stable product was found, and the other five were off by 0.8 eV on average (about 80%). RPBE has no dispersion term, so can put a state that dispersion binds, as it does a large adsorbed molecule, far too high. The methods' agreement is therefore also counted without it. A value “on a cluster” is a hybrid's on the slab, corrected to the named method on a cluster that is cut from it, and so isn't independent of that hybrid's."], "members": [{"member": "to *C (a back bond)", "note": "Its own record lists a doubt. A search for the etchant's first reaction there has a record of its own.", "r²SCAN+rVV10": -0.11, "HSE06-D3(BJ)": -0.02, "rev-vdW-DF2": -0.16, "RPBE": -0.02, "ωB97M-V on a cluster": -0.01}, {"member": "to *CF (a dimer bond)", "note": "Its own record lists a doubt.", "r²SCAN+rVV10": -0.11, "CCSD(T) on a cluster": 0.02, "HSE06-D3(BJ)": -0.02, "rev-vdW-DF2": -0.16, "RPBE": -0.02, "ωB97M-V on a cluster": -0.01}], "agreement": {"margin": 0.03, "all methods but RPBE and ωB97M-V on a cluster and CCSD(T) on a cluster": {"on_each_member's_sign": {"agree": 0, "disagree": 0, "too_close_to_tell": 2}, "on_each_pair's_order": {"agree": 0, "disagree": 0, "too_close_to_tell": 1}}, "all methods": {"on_each_member's_sign": {"agree": 0, "disagree": 0, "too_close_to_tell": 2}, "on_each_pair's_order": {"agree": 0, "disagree": 0, "too_close_to_tell": 1}}, "HSE06-D3(BJ) against r²SCAN+rVV10": {"on_each_member's_sign": {"agree": 0, "disagree": 0, "too_close_to_tell": 2}, "on_each_pair's_order": {"agree": 0, "disagree": 0, "too_close_to_tell": 1}, "mean_difference": 0.09, "mean_absolute_difference_as_percent_of_the_mean_size": 81.8, "mean_absolute_difference_in_changes_between_members_as_percent_of_their_mean_size": null}, "rev-vdW-DF2 against r²SCAN+rVV10": {"on_each_member's_sign": {"agree": 2, "disagree": 0}, "on_each_pair's_order": {"agree": 0, "disagree": 0, "too_close_to_tell": 1}, "mean_difference": -0.05, "mean_absolute_difference_as_percent_of_the_mean_size": 45.5, "mean_absolute_difference_in_changes_between_members_as_percent_of_their_mean_size": null}, "RPBE against r²SCAN+rVV10": {"on_each_member's_sign": {"agree": 0, "disagree": 0, "too_close_to_tell": 2}, "on_each_pair's_order": {"agree": 0, "disagree": 0, "too_close_to_tell": 1}, "mean_difference": 0.09, "mean_absolute_difference_as_percent_of_the_mean_size": 81.8, "mean_absolute_difference_in_changes_between_members_as_percent_of_their_mean_size": null}, "ωB97M-V on a cluster against r²SCAN+rVV10": {"on_each_member's_sign": {"agree": 0, "disagree": 0, "too_close_to_tell": 2}, "on_each_pair's_order": {"agree": 0, "disagree": 0, "too_close_to_tell": 1}, "mean_difference": 0.1, "mean_absolute_difference_as_percent_of_the_mean_size": 90.9, "mean_absolute_difference_in_changes_between_members_as_percent_of_their_mean_size": null}}}, {"quantity": "the reaction energy, in eV", "methods_and_checks": ["Plane-wave PAW DFT on slabs in the DFT code, with no zero-point terms. A learned potential proposed the structures, r²SCAN+rVV10 converged them, and any other method is a single point on those. For five abstractions of H from silanes and germane by H or Br atoms in the gas, whose measured activation energies are 0.03 to 0.22 eV, r²SCAN+rVV10 and HSE06-D3(BJ) gave no barrier, and CCSD(T) on r²SCAN+rVV10's paths was 67% too low, so all missed our mark. The highest step of one atom's removal didn't predict the measured activation energies of eight whole etches of Si and SiO₂, and missed our mark. Three of those, all by halogens or their atoms, had a stage for which no path to a stable product was found, and the other five were off by 0.8 eV on average (about 80%). RPBE has no dispersion term, so can put a state that dispersion binds, as it does a large adsorbed molecule, far too high. The methods' agreement is therefore also counted without it. A value “on a cluster” is a hybrid's on the slab, corrected to the named method on a cluster that is cut from it, and so isn't independent of that hybrid's."], "members": [{"member": "to *C (a back bond)", "note": "Its own record lists a doubt. A search for the etchant's first reaction there has a record of its own.", "r²SCAN+rVV10": 1.49, "HSE06-D3(BJ)": 1.97, "rev-vdW-DF2": 1.55, "RPBE": 2.4, "ωB97M-V on a cluster": 2.01}, {"member": "to *CF (a dimer bond)", "note": "Its own record lists a doubt.", "r²SCAN+rVV10": 1.04, "CCSD(T) on a cluster": 1.63, "HSE06-D3(BJ)": 1.5, "rev-vdW-DF2": 1.17, "RPBE": 2.17, "ωB97M-V on a cluster": 1.55}], "agreement": {"margin": 0.03, "all methods but RPBE and ωB97M-V on a cluster and CCSD(T) on a cluster": {"on_each_member's_sign": {"agree": 2, "disagree": 0}, "on_each_pair's_order": {"agree": 1, "disagree": 0}}, "all methods": {"on_each_member's_sign": {"agree": 2, "disagree": 0}, "on_each_pair's_order": {"agree": 1, "disagree": 0}}, "HSE06-D3(BJ) against r²SCAN+rVV10": {"on_each_member's_sign": {"agree": 2, "disagree": 0}, "on_each_pair's_order": {"agree": 1, "disagree": 0}, "mean_difference": 0.47, "mean_absolute_difference_as_percent_of_the_mean_size": 37.2, "mean_absolute_difference_in_changes_between_members_as_percent_of_their_mean_size": 4.4}, "rev-vdW-DF2 against r²SCAN+rVV10": {"on_each_member's_sign": {"agree": 2, "disagree": 0}, "on_each_pair's_order": {"agree": 1, "disagree": 0}, "mean_difference": 0.095, "mean_absolute_difference_as_percent_of_the_mean_size": 7.5, "mean_absolute_difference_in_changes_between_members_as_percent_of_their_mean_size": 15.6}, "RPBE against r²SCAN+rVV10": {"on_each_member's_sign": {"agree": 2, "disagree": 0}, "on_each_pair's_order": {"agree": 1, "disagree": 0}, "mean_difference": 1.02, "mean_absolute_difference_as_percent_of_the_mean_size": 80.6, "mean_absolute_difference_in_changes_between_members_as_percent_of_their_mean_size": 48.9}, "ωB97M-V on a cluster against r²SCAN+rVV10": {"on_each_member's_sign": {"agree": 2, "disagree": 0}, "on_each_pair's_order": {"agree": 1, "disagree": 0}, "mean_difference": 0.515, "mean_absolute_difference_as_percent_of_the_mean_size": 40.7, "mean_absolute_difference_in_changes_between_members_as_percent_of_their_mean_size": 2.2}}}]}